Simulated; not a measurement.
{"formula": "CaMgGeO4", "space_group": "Pnma", "property": "Seebeck coefficient against doping and temperature", "of": {"carriers": "holes"}, "method": {"name": "Boltzmann equation at a constant relaxation time, on r²SCAN's bands with spin–orbit coupling", "program": "The DFT code and BoltzTraP2 26.3.1", "known_error": "In our only tests with gaps over 1 eV in r²SCAN, on three oxides and TiCoSb, whose gaps reach 2.2 eV, it fell short of all 14 measured coefficients, typically by a third. Our checks add no k-points between the lines that a note describes, so a value can occasionally be off by several times what they show, above all where many bands cross near an edge, as in a supercell."}, "notes": ["Each mass is that of one parabolic band with as many holes and the same conductivity or Seebeck coefficient.", "The values without an axis are for grains of all orientations side by side.", "While one sign of carrier conducts, the coefficient depends on how the relaxation time changes with energy, and not on its length. The second set of values has scattering in proportion to the density of states, which in doped crystals missed measurements by more, nearly always falling short, and sometimes had the wrong sign.", "Doping only moves the Fermi level in the static crystal's bands, which is crude at 10²¹ per cm³. Phonon drag and polarons are left out, and whether the crystal can be so doped or so heated isn't calculated.", "The remaining notes are on the crystal's structure and ground state.", "The gap in r²SCAN is typically 20 to 30% too narrow, by our tests."], "caution": "Some of these results are doubtful; see the notes after them.", "structure": {"cell": {"a": 11.241, "b": 6.379, "c": 4.993}, "sites": [["Ca", "4c", 0.2255, 0.25, 0.488], ["Mg", "4a", 0, 0, 0], ["Ge", "4c", 0.42, 0.25, 0.9214], ["O", "4c", 0.0577, 0.25, 0.7559], ["O", "4c", 0.4209, 0.25, 0.2693], ["O", "8d", 0.1474, 0.5319, 0.2645]], "relaxed_in": "r²SCAN", "starting_structure": "a calculated one from the Materials Project"}, "values": {"net_doping_per_cm3": [1e+18, 1e+19, 1e+20, 1e+21], "seebeck_coefficient_microvolt_per_K": {"300 K": [720, 522, 327, 152], "600 K": [807, 609, 411, 217], "900 K": [851, 653, 455, 258]}, "seebeck_coefficient_with_scattering_by_density_of_states_microvolt_per_K": {"300 K": [649, 451, 257, 95], "600 K": [747, 549, 352, 161], "900 K": [800, 601, 403, 207]}, "seebeck_coefficient_by_axis_microvolt_per_K": {"a": {"300 K": [723, 525, 330, 154], "600 K": [817, 619, 421, null], "900 K": [null, null, null, null]}, "b": {"300 K": [706, 508, 313, 141], "600 K": [793, 595, 397, 203], "900 K": [836, 638, 440, 243]}, "c": {"300 K": [746, 548, 352, 166], "600 K": [816, 618, 419, 223], "900 K": [862, 664, 466, 269]}}, "conductivity_over_relaxation_time_1e18_per_ohm_m_s": {"300 K": [0.0063, 0.063, 0.62, 5.5], "600 K": [0.0043, 0.043, 0.43, 3.9], "900 K": [0.003, 0.03, 0.3, 2.8]}, "conductivity_over_relaxation_time_by_axis_1e18_per_ohm_m_s": {"a": {"300 K": [0.0063, 0.063, 0.62, 5.5], "600 K": [0.0045, 0.045, 0.45, null], "900 K": [null, null, null, null]}, "b": {"300 K": [0.0088, 0.088, 0.86, 7.1], "600 K": [0.0054, 0.054, 0.53, 4.8], "900 K": [0.0035, 0.035, 0.35, 3.2]}, "c": {"300 K": [0.0039, 0.039, 0.39, 3.9], "600 K": [0.003, 0.03, 0.3, 2.8], "900 K": [0.0022, 0.022, 0.22, 2.1]}}, "fermi_level_below_the_valence_band_top_eV": {"300 K": [-0.15, -0.09, -0.03, 0.04], "600 K": [-0.37, -0.25, -0.13, -0.01], "900 K": [-0.62, -0.44, -0.26, -0.08]}, "conductivity_mass_in_electron_masses": {"300 K": [4.4, 4.4, 4.5, 5.1], "600 K": [6.6, 6.6, 6.6, 7.2], "900 K": [9.4, 9.4, 9.5, 10]}, "seebeck_mass_in_electron_masses": {"300 K": [5.8, 5.8, 5.9, 6.2], "600 K": [5.7, 5.7, 5.7, 5.6], "900 K": [5.3, 5.3, 5.3, 5.2]}, "highest_power_factor_over_relaxation_time_1e10_W_per_m_K2_s": {"300 K": 13, "600 K": 18, "900 K": 19}, "doping_at_that_power_factor_per_cm3": {"300 K": 1e+21, "600 K": 1e+21, "900 K": 1e+21}, "seebeck_coefficient_at_that_power_factor_microvolt_per_K": {"300 K": 152, "600 K": 217, "900 K": 258}, "gap_of_these_bands_eV": 4.44}, "ground_state": {"method": "r²SCAN", "program": "dft", "energy_above_hull_meV_per_atom": 0, "magnetic_order": "none"}, "notes_on_the_results": {"notes": ["The bands have a gap of 4.44 eV, against a gap of 4.45 eV without spin–orbit coupling.", "Within 0.3 eV of their top, the valence bands have maxima at Γ (one valley), at Γ (one valley, 0.05 eV lower), at Γ (one valley, 0.10 eV lower), at the zone-boundary point k = (0.5, 0.5, 0.5) (one valley, shared by 2 bands, 0.16 eV lower) and further off at other points. Here k is in the reciprocal axes of the conventional cell. Valleys with a barrier of under 15 meV between them count as one. Where two bands cross, the interpolation can make the crossing look like a valley.", "The sums count the calculated bands' states within 1.2 eV of the band edges, with BoltzTraP2's limit on the Fermi function's argument (fd._FD_XMAX) set to 60. For the second set, our script finds the mean squared velocity at each energy in bins of 0.005 meV, on up to eight randomly shifted k-meshes.", "BoltzTraP2 interpolated the bands from 240 k-points that symmetry leaves distinct, and misses further points near the edges by about 1 meV. The crystal's lattice planes lie up to 11.2 Å apart, so each k-point near a band edge was put on a line of 12 across the zone, at right angles to those planes. As a check, the sums were repeated with lines of half as many, and with a Fourier series that is smoother from one line to the next, each time with other random shifts. That changes the given tables of Seebeck coefficients and conductivities by 5% or less, with a coefficient's size taken as at least 86 μV/K and at most 500. Any that it changes by over 5%, or doesn't give, is null, as is an axis's coefficient wherever its conductivity is. So is any mass or power factor that rests on one, or itself changes by over 10%, or whose best doping isn't settled.", "The highest power factor is sought among the dopings of 10¹⁷ to 10²¹ per cm³ that give the coefficient the carriers' own sign, and leave the Fermi level within 0.5 eV of the gap. At 300, 600 and 900 K it is still rising at one of those limits."]}, "run_times": {"this_property": ["r²SCAN+SOC single point with band energies, 3 runs (28 atoms, 24 k-points): from 27 s (bands at 27 k-points) to 58 s (bands at 60 k-points) on 16 vCPUs (AMD EPYC), summing to 2.0 min.", "r²SCAN+SOC single point with band energies (28 atoms, 24 k-points, bands at 153 k-points): 5.8 min on 16 vCPUs (Intel Xeon).", "BoltzTraP2, band interpolation and Boltzmann transport, 3 runs (28 atoms, 26 bands): from 27 s (240 irreducible k-points) to 35 s (166 irreducible k-points) on 4 vCPUs (AMD EPYC), summing to 92 s.", "BoltzTraP2, band interpolation and search for valleys (28 atoms, 26 bands, 93 irreducible k-points): 3 s on 4 vCPUs (AMD EPYC).", "Together these used 2.2 vCPU-hours."]}}